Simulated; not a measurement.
{"material": "amorphous Si₅₂B₄₂C₆ at 2.485 g/cm³", "nominal_atomic_percent": {"B": 42.0, "C": 6.0, "Si": 52.0}, "how_its_cells_were_made": "Learned potentials (NEPs) cooled 6 melts of about 100 atoms (starting temperature 2500 to 2800 K) at 5.4 to 6.1 K/ps, at the stated density. Of several coolings of each, the amorphous one of lowest energy was annealed by the learned potential PET-MAD. The amorphous ones were 5 from NEP89 and 1 from the NEP fitted to PBEsol. VASP, in r²SCAN+rVV10 without spin, then relaxed each glass's atoms at 0 K. Springs hindered gas molecules from forming while it was hot. The density is an input. So fast a quench leaves far more dangling bonds than a real film has, and the composition may really crystallise or unmix.", "cells": 6, "density": {"method": "It's an input.", "g_per_cm3": 2.49}, "pressure": {"method": "The static pressure at that density, in r²SCAN+rVV10 by our DFT code.", "known_error": "It was within 1.5 GPa of VASP's in 19 films. It depends on the quench, and isn't a prediction of a deposited film's stress.", "gpa": 0.0}, "thermal_conductivity": {"method": "Calculated by the harmonic theory of Allen and Feldman, in r²SCAN+rVV10 without spin, by our plane-wave PAW DFT code. That relaxed each cell's atoms again at its volume, to 0.003 eV/Å, and found its force constants by perturbation theory, at 500 eV and the k-point (¼, ¼, ¼). They were interpolated to 4×4×4 wavevectors. The long-ranged forces of the Born charges are left out in every cell, where the filled and empty levels at that k-point, which may be a defect's, lie within 0.5 eV, and the levels there are smeared by 0.05 eV. A mode's diffusivity sums its couplings to the others by the heat flux, and we gave that sum's delta function a Gaussian's standard deviation of 1.4 to 1.5 meV, which is four spacings of the lower half of the modes. The modes have Bose–Einstein statistics, and the structure is frozen at every temperature. Anharmonicity, the long free paths of sound waves, any electrons' heat and a film's interfaces are left out.", "known_error": "It failed its check, and can read far too low. For 17 films of silicon nitride, silicon and carbon at room temperature, it gave a median 0.7 of the measured value, and 0.4 to 1.0 for eight in ten. It told them apart no better than one constant does. Hydrogenated silicon came out at a third of the measured value, and a bulk diamond-like carbon at under a tenth. Three carbon films read 0.8 to 1.5 at room temperature, and 0.4 to 0.9 at 100 K.", "numerical_tests": "In tests on ten networks' cells, more k-points moved the value at 300 K by 1% or less, and the Born charges' forces by up to 3%. Twice the atoms raised silicon's by 11%. VASP's force constants, with our own sum, agreed within about 1% in one cell.", "cautions": ["Some of these results are doubtful; see the notes after them."], "at_300_k_w_per_m_k": 0.812, "its_standard_error_over_the_cells": 0.01, "by_cell_at_300_k_w_per_m_k": {"1": 0.789, "2": 0.845, "3": 0.805, "4": 0.834, "5": 0.782, "6": 0.814}, "thermal_diffusivity_at_300_k_mm2_per_s": 0.388, "by_temperature_w_per_m_k": {"100 K": 0.415, "150 K": 0.589, "200 K": 0.697, "250 K": 0.766, "300 K": 0.812, "400 K": 0.864, "500 K": 0.891, "600 K": 0.907}, "notes_on_the_results": {"cautions": ["In every cell, halving or doubling the Gaussian changes the value at 100 K by 12 to 17%."]}}, "minimum_thermal_conductivity": {"method": "Cahill and Pohl's formula, for comparison, with the speeds of sound from Voigt's averages of VASP's r²SCAN+rVV10 elastic constants. For those a learned potential proposed how the ions follow a strain.", "known_error": "For 17 films, the value at 300 K was a median 0.75 of the measured one, and 0.55 to 1.5 for eight in ten. It told them apart no better than one constant does.", "longitudinal_and_transverse_speeds_km_per_s": [9.05, 5.23], "at_300_k_w_per_m_k": 1.4, "at_high_temperature_w_per_m_k": 1.9}, "thermodynamics": {"method": "Our harmonic sums over the same r²SCAN+rVV10 modes of our DFT code, at constant volume.", "known_error": "They weren't checked against measurements. They leave out anharmonicity, expansion, the glass transition and the configurational entropy.", "heat_capacity_j_per_g_k": {"100 K": 0.263, "150 K": 0.452, "200 K": 0.613, "250 K": 0.741, "300 K": 0.841, "400 K": 0.977, "500 K": 1.06, "600 K": 1.11}, "vibrational_entropy_at_300_k_j_per_k_and_mole_of_atoms": 14.4, "zero_point_energy_mev_per_atom": 86.2}, "vibrations": {"method": "Our sums over the same harmonic r²SCAN+rVV10 modes and Allen–Feldman diffusivities of our DFT code, with the cells pooled. A participation ratio is 1 where all atoms share a mode's energy equally.", "known_error": "They weren't checked against measurements. In four cells of various glasses, VASP's wavenumbers agreed within about 5 cm⁻¹ (root mean square). So small a cell describes the lowest band poorly, and overstates a localised mode's participation ratio.", "columns": ["per cent of the modes", "their mean diffusivity in mm²/s", "per cent of the conductivity at 300 K", "their mean participation ratio at Γ"], "by_wavenumber_per_cm": {"0 to 100": [2.0, 1.702, 13.2, 0.21], "100 to 200": [14.3, 0.624, 32.8, 0.34], "200 to 300": [15.0, 0.493, 25.3, 0.39], "300 to 400": [14.2, 0.366, 16.0, 0.39], "400 to 500": [15.2, 0.216, 8.8, 0.36], "500 to 600": [10.7, 0.101, 2.4, 0.25], "600 to 700": [8.7, 0.058, 0.9, 0.16], "700 to 800": [7.9, 0.04, 0.5, 0.13], "800 to 900": [5.7, 0.02, 0.1, 0.09], "900 to 1000": [3.9, 0.013, 0.0, 0.06], "1000 to 1100": [1.6, 0.007, 0.0, 0.04], "1100 to 1200": [0.6, 0.009, 0.0, 0.04], "1200 to 1300": [0.1, 0.0, 0.0, 0.02], "1300 to 1400": [0.1, 0.001, 0.0, 0.02]}}, "run_times": ["r²SCAN+rVV10 relaxation, perturbation theory and Allen–Feldman sums in our DFT code, 6 runs (100 atoms): 410 to 499 s each on 16 vCPUs (AMD EPYC)."]}